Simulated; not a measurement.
{"formula": "Rb2PaF7", "space_group": "C2/c", "property": "spin–orbit splittings at the band edges", "method": {"name": "r²SCAN with spin–orbit coupling", "program": "dft", "known_error": "In our tests on 11 semiconductors with no atom heavier than tellurium, r²SCAN's split-off energies were typically 5% under the measured ones (in Carrier and Wei, arXiv:cond-mat/0403409), while its gaps are usually too narrow, and its spin splittings have had only one test against measurement (Sakano et al., arXiv:1205.3005)."}, "notes": ["The bands, and so the gap, were made self-consistent with spin–orbit coupling, with no atom moved.", "The crystal has an inversion, which with time reversal keeps every level twofold, so no band's spins are split.", "Coordinates of k are in the reciprocal axes of the conventional cell.", "The remaining notes are on the crystal's structure and ground state.", "Few compounds of Pa have been made, so a missing competing phase is likelier than usual.", "Where empty 5f levels set the gap, that in r²SCAN can be far narrower than a hybrid functional's, and we haven't tested it against measurement.", "With spin–orbit coupling a gap in r²SCAN is usually too narrow, so it needn't be nearer the real one than the gap without."], "structure": {"cell": {"a": 14.114, "b": 6.972, "c": 8.208, "beta": 124.75}, "sites": [["Rb", "8f", 0.1723, 0.0093, 0.112], ["Pa", "4e", 0, 0.4733, 0.25], ["F", "4e", 0, 0.1563, 0.25], ["F", "8f", 0.073, 0.3712, 0.0798], ["F", "8f", 0.1102, 0.2864, 0.7911], ["F", "8f", 0.1713, 0.3821, 0.4872]], "relaxed_in": "r²SCAN", "starting_structure": "a measured one from the Crystallography Open Database"}, "values": {"r²SCAN_gap_without_the_coupling_eV": 4.68, "r²SCAN_gap_with_the_coupling_eV": 4.33, "valence_top_at": "zone-boundary point k = (1, 0, 0)", "conduction_bottom_at": "near k = (0.04, 0.29, 0)", "valence_spin_splitting_meV": 0, "valence_spin_splitting_coefficient_α_eV_Å": 0, "conduction_spin_splitting_meV": 0, "conduction_spin_splitting_coefficient_α_eV_Å": 0}, "ground_state": {"method": "r²SCAN", "program": "dft", "energy_above_hull_meV_per_atom": 0, "magnetic_order": "none"}, "notes_on_the_results": {"notes": ["Without the coupling, neither edge is a threefold level that lies clear of the other bands, so no split-off energy is given."]}, "run_times": {"this_property": ["r²SCAN+SOC single point with band energies (20 atoms, 30 k-points, with a search for the band edges over many further k-points): 6.2 min on 16 vCPUs (AMD EPYC)."]}}